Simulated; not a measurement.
{"formula": "Sr2AgN", "space_group": "R-3m", "property": "orbital make-up of the electronic states", "method": {"name": "r²SCAN+rVV10, with Löwdin's projections of the states", "program": "our DFT code", "known_error": "In our tests on 61 crystals, our DFT code and VASP agreed within 0.05 eV on a centre and 1 point on a share nine times in ten, but another choice of orbitals often changes a share by 10 to 60% of itself, and typically moves a centre by 0.1 eV, or by 0.3 for an early metal's d and 0.7 for a metal's p."}, "notes": ["Our DFT code projects the states on free atoms' orbitals, made orthogonal by Löwdin's method, and our own script averages over energy, so counts and shares are approximate.", "A shell's centre is the mean energy of the middle 80% of its filled states, over all its element's atoms, and its marks are the means around their 10% and 90% points. Its count includes its share of the bonds, so a formally empty shell has one too.", "What a shell has below the lowest energy that is counted, as in the 2s bands of N, O and F, is left out, so its count can be short.", "Energies are from the valence-band top, and states are counted down to −12 eV. A shell may have gaps between its marks, so its centre is a mean and needn't be a level. Weight in a distant band can pull a mark far out, and the centre too.", "The shares of the highest filled and the lowest empty state are means over any states that are degenerate with them. Those within 0.3 eV can differ, since a flatter band nearby can outweigh that state.", "The empty d shell of Sr is projected on for the shares, and not for the counts.", "The d shell of Sr is wide enough to take in part of the neighbours' states, so its weight in the filled states can be too high."], "caution": "Some of these results are doubtful; see the notes after them.", "values": {"filled_shells": {"Ag 4d": {"electrons_per_atom": 9.9, "centre_eV": -4.22, "lower_mark_eV": -4.4, "upper_mark_eV": -3.9}, "N 2p": {"electrons_per_atom": 4.8, "centre_eV": -0.83, "lower_mark_eV": -1.5, "upper_mark_eV": -0.5}}, "shares_within_0.3_eV_of_the_valence_band_top_percent": {"N 2p": 25, "Sr 4d": 24, "Ag 4d": 3, "the rest": 49}, "shares_within_0.3_eV_of_the_conduction_band_bottom_percent": {"Sr 4d": 13, "N 2p": 7, "the rest": 79}, "shares_of_the_highest_filled_state_percent": {"Sr 4d": 28, "N 2p": 14, "Ag 4d": 3, "the rest": 55}, "shares_of_the_lowest_empty_state_percent": {"Sr 4d": 8, "the rest": 92}}, "structure": {"cell": {"a": 3.841, "c": 23.003}, "sites": [["Sr", "6c", 0, 0, 0.2256], ["Ag", "3a", 0, 0, 0], ["N", "3b", 0, 0, 0.5]], "relaxed_in": "r²SCAN+rVV10", "starting_structure": "a calculated one from the Alexandria database"}, "ground_state": {"method": "r²SCAN+rVV10", "program": "our DFT code", "energy_above_hull_meV_per_atom": 64, "magnetic_order": "none"}, "notes_on_the_results": {"notes": ["The rest of the states lies in shells that aren't named, such as most elements' outer s, or in no orbital, as between the atoms. At the valence-band top and conduction-band bottom it is so large that the named shells are a poor description. Most metals' empty p shells aren't projected on, so their neighbours' counts and shares take in part of that weight.", "The remaining notes are on the crystal's structure and ground state.", "Another structure of this formula, one built by analogy in space group Cmcm, lies 50 meV per atom below the crystal.", "In r²SCAN+rVV10, a gap as narrow as this crystal's is often half the real one, or less."]}, "run_times": {"this_property": ["Our DFT code, r²SCAN+rVV10 single point with density of states, 2 runs (4 atoms, 9×9×9 k-mesh, 17×17×17 k-mesh for the density of states): 6 to 9 s each on 16 vCPUs.", "Of these, the runs added for the analysis of the shells (methods run: r²SCAN+rVV10) used 96 vCPU-seconds.", "Of these, the runs added for the analysis of the band edges (methods run: r²SCAN+rVV10) used 2.4 vCPU-minutes.", "A calculation may also rest on runs that weren't added for it."]}}